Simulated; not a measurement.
{"formula": "CaB2O4", "space_group": "Pccn", "property": "lattice thermal conductivity", "of": {"temperature_K": 600}, "method": {"name": "the phonons' Boltzmann equation with three-phonon, four-phonon and isotope scattering, and wave-like tunnelling between branches, on forces from r²SCAN", "program": "The DFT code, phono3py 4.13 and FourPhonon 1.3, with our own scripts for the force constants", "known_error": "Our test against measurement left out runs that failed such a check."}, "notes": ["An element's sites are numbered in the order in which the structure lists them.", "Wavevectors q are in the reciprocal axes of the conventional cell.", "The remaining notes are on the crystal's structure and ground state.", "The gap in r²SCAN is typically 20 to 30% too narrow, by our tests."], "caution": "Some of these results are doubtful; see the notes after them.", "structure": {"cell": {"a": 8.361, "b": 13.825, "c": 5.008}, "sites": [["Ca", "8e", 0.1159, 0.1435, 0.1219], ["B", "8e", 0.0363, 0.6374, 0.8739], ["B", "8e", 0.2456, 0.5501, 0.1281], ["O", "8e", 0.1006, 0.6093, 0.1126], ["O", "8e", 0.1054, 0.1861, 0.6297], ["O", "8e", 0.1109, 0.6133, 0.6403], ["O", "8e", 0.2416, 0.0091, 0.8779]], "relaxed_in": "r²SCAN", "starting_structure": "a measured one from the Crystallography Open Database"}, "values": {"conductivity_W_per_m_K": null}, "ground_state": {"method": "r²SCAN", "program": "dft", "energy_above_hull_meV_per_atom": 0, "magnetic_order": "none"}, "notes_on_the_results": {"notes": ["The conductivity isn't settled, since the mesh of phonons is too coarse for it.", "The solution itself came to 3.55 W/(m K), as a mean over directions. That and the figures below may be far off, and count as no values. The force constants were fitted to the forces in 36 randomly displaced supercells, with Born charges found by perturbation theory with r²SCAN.", "By direction, the solution came to 2.70 W/(m K) along a, 1.87 along b and 6.10 along c.", "The heat capacity is 3.27 MJ/(m³ K). In displacements as large as classical thermal motion's, the cubic forces are 16% of the harmonic ones. The strongest bonds set that figure, which says little of a loosely held atom. Over all the modes, most of which carry little heat, the phonons' widths are on average 4.0% of their frequencies, and would be 2.4% without four-phonon scattering. Four-phonon collisions make 20% of the scattering of those that carry the heat.", "Half of the heat is carried by phonons below 104 cm⁻¹, and nine tenths below 614, in a spectrum that reaches 1450 and whose widest gap runs from 1178 to 1327. Half is carried by free paths of over 7.1 nm, in modes that hold 1.1% of the heat capacity. Half is carried by phonons that are faster than 3.8 km/s, and half by those that live longer than 1.7 ps. These medians follow whichever modes still carry the heat, so more scattering can raise them. Those figures are of the mean over directions. In the worst one, half of the heat is carried by modes that hold 0.07% of the heat capacity, and the carriers' velocities have a median component that way of 3.5 km/s, and their lifetimes a median of 10 ps. In the best, those are 2.4%, 3.3 km/s and 1.0 ps.", "By frequency, in steps of 100 cm⁻¹ from zero, the shares of the heat are 48, 24, 6, 4, 3, 4, 5 and 2%, with 5% above 800. By branch, counted from the lowest at each wavevector, the first 6 carry 20, 18, 6, 2, 2 and 2%, and the other 162 together 49%.", "These are the 8 modes with the largest shares of the heat on this mesh of 63 wavevectors, each with its number of equivalent wavevectors, its frequency, speed and lifetime, and their joint share: branch 2 at q = (0, 1/3, 0), ×2, 30 cm⁻¹, 3.8 km/s, 36 ps, 5.7%; branch 1 at q = (1/3, 0, 0), ×2, 54 cm⁻¹, 4.0 km/s, 12 ps, 4.1%; branch 2 at q = (0, 1/3, 1/7), ×4, 60 cm⁻¹, 4.7 km/s, 6.9 ps, 3.5%; branch 1 at q = (0, 0, 1/7), ×2, 36 cm⁻¹, 4.1 km/s, 15 ps, 3.3%; branch 3 at q = (1/3, 1/3, 0), ×4, 78 cm⁻¹, 4.8 km/s, 3.8 ps, 2.8%; branch 2 at q = (0, 0, 1/7), ×2, 52 cm⁻¹, 5.2 km/s, 7.8 ps, 2.8%; branch 1 at q = (0, 1/3, 0), ×2, 29 cm⁻¹, 3.5 km/s, 18 ps, 2.5%; branch 7 at q = (0, 1/3, 1/7), ×4, 105 cm⁻¹, 7.7 km/s, 1.8 ps, 2.4%. The modes nearest Γ also stand for the longer waves that the mesh misses, so their shares, and those of the lowest frequencies, depend on the mesh. The four-phonon rates are sampled at random, so the lifetime and share of a mode that is scattered mostly that way can be far off.", "It would be 27% higher without four-phonon scattering, 4% higher with one isotope of each element, and 1% lower by relaxation times, which treat every collision as resisting the flow. Tunnelling between modes gives 21% of it, or 0.76 W/(m K), which is left out of the shares of the heat above. Our own correction for the longest sound waves, which phono3py's mesh samples poorly, gives 12% of the conductivity. In grains of 100 nm, whose walls scatter every phonon, it is 3.11 W/(m K), or 88% as much. Of the heat in those grains, tunnelling aside, half is carried below 144 cm⁻¹ and nine tenths below 639, and the lowest three branches carry 37%. With the bulk crystal's tunnelling, the conductivity within such a grain is 2.35 W/(m K) along a, 1.37 along b and 5.61 along c. Tunnelling isn't calculated again for the mean values without four-phonon scattering, with one isotope of each element and in grains, but is held at 0.76 W/(m K).", "By the fitted force constants, the lowest optical mode at Γ is 74 cm⁻¹, moving the atoms mostly along c, with 47% of its kinetic energy on O (16% on O3 and 15% on O1), 37% on Ca and 16% on B; and the lowest mode of the waves that double the cell, at q = (0, 1/2, 0), is 42 cm⁻¹, moving the atoms mostly along c, with 50% of its kinetic energy on O (13% on O1 and 13% on O3), 33% on Ca and 17% on B.", "At 600 K its phonons are strongly damped. Heat then also shifts their frequencies, which is left out, and can change the value by a third or more.", "A separate calculation of its harmonic spectrum, by frozen waves, found no imaginary mode at its own wavevectors."]}, "run_times": {"this_property": ["Drawing of randomly displaced supercells: 6 s on 4 vCPUs (Intel Xeon).", "r²SCAN single point, 40 runs: from 14 s (168 atoms, 2 k-points) to 55 s (280 atoms, 4 k-points) on 16 vCPUs (AMD EPYC), summing to 19 min.", "r²SCAN DFPT permittivity and Born charges with their ground state (56 atoms, 24 k-points, further k-points of its own for the field's response): 56 s on 16 vCPUs (AMD EPYC).", "phono3py and FourPhonon, phonon Boltzmann transport with three-phonon scattering and randomly sampled four-phonon processes, after a fit of force constants to given forces (56 atoms, 63 three-phonon q-points): 11 min on 16 vCPUs (Intel Xeon).", "Together these used 8.3 vCPU-hours."]}}